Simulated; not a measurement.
{"formula": "BaSr2OsO6(O2)", "space_group": "P2/m", "property": "Mössbauer parameters", "of": {"nucleus": "189Os"}, "method": {"name": "r²SCAN", "program": "dft", "known_error": "These runs use's own PAW data, which differ from the ground state's."}, "notes": ["The parameters are for atoms at rest. Velocities are for the γ ray of 36.2 keV. The coupling is eQVzz, for the ground level's tabulated quadrupole moment Q of +860 mb (Stone, IAEA, INDC(NDS)-0833, 2021).", "The isomer shift is against a source of ¹⁸⁹Ir, from the density at the nucleus by a straight line that is fitted to the measured shifts of 5 sites. So few sites, none of them in an alloy, make the known error itself unsure, and three of them are complex ions, which we calculated in salts of our own choice. We haven't compared this nucleus's calculated couplings with measured ones.", "Spin–orbit coupling is left out, which can move the gradients at and beside Os. In our tests it moved some heavy elements' by next to nothing, and Bi's in Bi₂Se₃ by over half."], "caution": "The crystal's structure or ground state is in some doubt; see the notes after the results.", "structure": {"cell": {"a": 4.464, "b": 5.429, "c": 7.19, "beta": 107.96}, "sites": [["Ba", "1a", 0, 0, 0], ["Sr", "2n", 0.3275, 0.5, 0.7082], ["Os", "1g", 0.5, 0, 0.5], ["O", "2m", 0.3917, 0, 0.733], ["O", "2n", 0.167, 0.5, 0.0079], ["O", "4o", 0.2093, 0.242, 0.392]], "relaxed_in": "r²SCAN", "starting_structure": "a calculated one from the Alexandria database"}, "values": {"sites": {"Os": {"isomer_shift_mm_per_s": -2.62, "quadrupole_coupling_mm_per_s": 10.0, "Vzz_1e21_V_per_m2": 14.0, "asymmetry": 0.08, "Vzz_axis": "towards a neighbouring O"}}}, "ground_state": {"method": "r²SCAN", "program": "dft", "energy_above_hull_meV_per_atom": 9, "magnetic_order": "none"}, "notes_on_the_results": {"notes": ["By Löwdin's projections in the DFT code, Os's d orbitals hold 5.40 electrons, and dxy + dx²−y² − (dxz + dyz)/2 − dz² is −0.01, with z along the axis of Vzz. These counts move charge from anions to cations, so they compare only between sites with like neighbours, and to about 0.03 electron. A positive imbalance makes Vzz more positive, but uneven p orbitals, which aren't counted, often outweigh it.", "The remaining notes are on the crystal's structure and ground state.", "In r²SCAN, a gap as narrow as this crystal's is often half the real one, or less."]}, "run_times": {"this_property": ["r²SCAN single point with electric field gradients (12 atoms, 240 k-points): 22 s on 4 vCPUs (Intel Xeon).", "r²SCAN single point (12 atoms, 240 k-points): 34 s on 4 vCPUs (Intel Xeon).", "Together these used 3.7 vCPU-minutes."]}}